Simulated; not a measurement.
{"formula": "Co3O4", "space_group": "Fd-3m", "property": "the elastic constants, and the bulk, shear and Young's moduli", "method": {"name": "small strains, starting from the crystal as relaxed in PBE", "program": "our DFT code", "run_in": "PBE", "as_run": ["Our DFT code strained the relaxed crystal, in PBE."], "in_general": "The cell is strained slightly along each independent direction, its atoms are relaxed, and the elastic constants are read from the stresses, in the ground state's own method and magnetic order. The moduli are Hill's means for a dense polycrystal at 0 K. They say how a perfect crystal gives at first, and nothing of when it yields or breaks. Our DFT code, VASP or ABINIT gives the forces and stresses, and our own scripts fit the constants to them. Outside our DFT code they also relax the atoms, and they correct VASP's stress for its cutoff."}, "notes": ["Our DFT code strained the relaxed crystal, in PBE."], "structure": {"origin_choice": 2, "cell": {"a": 8.102}, "sites": [["Co", "8a", 0.125, 0.125, 0.125], ["Co", "16d", 0.5, 0.5, 0.5], ["O", "32e", 0.2628, 0.2628, 0.2628]], "relaxed_in": "PBE", "starting_structure": "a measured one from the Crystallography Open Database"}, "values": {"bulk_modulus_in_GPa": 206, "shear_modulus_in_GPa": 82, "Young's_modulus_in_GPa": 218}, "notes_on_the_results": {"notes": ["Elastic constants in GPa (atoms relaxed under strains of about 1%): C₁₁ = 300, C₁₂ = 159, C₄₄ = 91.8.", "A polycrystal, by Hill's mean: bulk modulus 206 GPa, shear modulus 82.5 GPa, Young's modulus 218 GPa, Poisson's ratio 0.32."]}, "run_times": {"this_calculation": ["Our DFT code, PBE relaxation in a fixed cell for the elastic constants, 3 runs (14 atoms, 12×12×12 k-mesh, spin-polarised): from 24 s (3 steps) to 4.0 min (5 steps) on 16 vCPUs (AMD EPYC), summing to 8.0 min."]}}